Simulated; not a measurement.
{"formula": "C18H20B2F6MnN12Sb", "space_group": "P-1", "property": "magnetic ground state among collinear orders", "method": {"name": "r²SCAN+rVV10", "program": "dft", "known_error": "On insulators without a U in our tests, it told rightly whether a magnet has a net moment or is an antiferromagnet in 124 of 135, missed measured ordered moments by 0.4 μB on average, and gave an order to 9 of 22 that really have none. Its competing phases and elements may have used any of our builds. Put on one zero, their energies agreed within 0.13 meV per atom in nine of ten, but about one magnetic run in fifty ended in another state."}, "notes": ["The moments are spins alone, and a site's is that within a sphere whose radius is about 0.4 of its atom's shortest bond.", "The values with spin–orbit coupling rest on a further run, with no atom moved and the spins started along c. All the others leave it out.", "Without a U, the gap in r²SCAN+rVV10 of a compound with moments on an open d shell can be several times too narrow."], "caution": "Some of these results are doubtful; see the notes after them.", "values": {"magnetic_order": "ferromagnetic", "kind_of_order_is_decided_in_this_method": false, "net_moment_μB_per_formula_unit": 2.0, "magnetisation_T": 0.039, "site_moments_μB": {"Mn": 1.61}, "with_spin_orbit": {"sizes_of_spin_moments_μB": {"Mn": 1.61}, "net_spin_moment_μB_per_formula_unit": 2.0}, "without_it_on_the_same_k_points": {"sizes_of_spin_moments_μB": {"Mn": 1.61}, "net_spin_moment_μB_per_formula_unit": 2.0}, "list_of_orders": [{"order": "spins opposed in all of the Mn–Mn pairs at 7.39 Å, all at 8.66 Å and none at 9.87 Å", "energy_meV_per_magnetic_atom": -0.1}, {"order": "spins opposed in all of the Mn–Mn pairs at 7.39 Å, all at 8.66 Å and all at 9.87 Å", "energy_meV_per_magnetic_atom": -0.1}, {"order": "spins opposed in none of the Mn–Mn pairs at 7.39 Å, all at 8.66 Å and none at 9.87 Å", "energy_meV_per_magnetic_atom": -0.1}, {"order": "spins opposed in none of the Mn–Mn pairs at 7.39 Å, all at 8.66 Å and all at 9.87 Å", "energy_meV_per_magnetic_atom": -0.1}, {"order": "parallel spins", "energy_meV_per_magnetic_atom": 0}]}, "structure": {"cell": {"a": 7.385, "b": 8.658, "c": 9.874, "alpha": 99.71, "beta": 91.84, "gamma": 107.48}, "sites": [["Mn", "1a", 0, 0, 0], ["Sb", "1g", 0, 0.5, 0.5], ["B", "2i", 0.1395, 0.9076, 0.2664], ["C", "2i", 0.1498, 0.7108, 0.9141], ["C", "2i", 0.1966, 0.1326, 0.641], ["C", "2i", 0.2222, 0.6063, 0.9761], ["C", "2i", 0.2233, 0.6599, 0.1168], ["C", "2i", 0.3231, 0.2968, 0.1508], ["C", "2i", 0.3343, 0.0774, 0.8203], ["C", "2i", 0.3686, 0.1213, 0.692], ["C", "2i", 0.3996, 0.2, 0.3287], ["C", "2i", 0.4472, 0.3396, 0.2695], ["N", "2i", 0.0703, 0.0975, 0.7343], ["N", "2i", 0.1099, 0.8206, 0.0112], ["N", "2i", 0.1533, 0.0632, 0.8453], ["N", "2i", 0.1567, 0.7893, 0.1358], ["N", "2i", 0.2074, 0.142, 0.1393], ["N", "2i", 0.2554, 0.0831, 0.2494], ["H", "2i", 0.1226, 0.7125, 0.8066], ["H", "2i", 0.1554, 0.1651, 0.5465], ["H", "2i", 0.1929, 0.8733, 0.3696], ["H", "2i", 0.2623, 0.5039, 0.9231], ["H", "2i", 0.2639, 0.6151, 0.2049], ["H", "2i", 0.3108, 0.3663, 0.0723], ["H", "2i", 0.4289, 0.0559, 0.8955], ["H", "2i", 0.461, 0.1768, 0.4206], ["H", "2i", 0.4426, 0.5458, 0.6923], ["H", "2i", 0.5005, 0.1435, 0.6439], ["F", "2i", -0.0016, 0.2917, 0.4005], ["F", "2i", 0.0995, 0.4515, 0.6613], ["F", "2i", 0.251, 0.5963, 0.4532]], "relaxed_in": "r²SCAN+rVV10", "starting_structure": "a measured one from the Crystallography Open Database"}, "ground_state": {"method": "r²SCAN+rVV10", "program": "dft", "energy_above_hull_meV_per_atom": 276}, "notes_on_the_results": {"notes": ["By their coarse meshes of k-points, the list's energies can be several meV off.", "Its volume ends 5% smaller than in the measured structure from which it began. The calculation leaves out thermal and zero-point expansion.", "The magnetic order is undecided, since the lowest states are too close to rank with confidence. One of them has opposed spins and no net moment, and the values are for another. The spins lie 7.4 Å or more apart and hardly couple, so they would be paramagnetic at all but the lowest temperatures.", "No state is clearly lower than this one, of those found from nine collinear starts. The list's distances and energies, per Mn, are from rougher runs with fewer k-points, on the structure relaxed from parallel spins. With the full k-points, and relaxed only where that promised a gain, the best other state lies 0.1 meV per Mn lower. That is so slight that parallel spins are shown by convention. The gap depends on the order: in r²SCAN+rVV10 and on the same k-points, another state, with opposed spins and no net moment, has a gap that is 0.09 eV wider. The list leaves out further states, from 0.0 up.", "Other spin states of Mn were relaxed from the one that is given, of a net 2 μB per Mn, with any net moment held. They kept its symmetry, so another distortion could lower them. The state without spin polarisation lies 1467 meV per Mn higher, and has no gap, so it may well need such a distortion. The state of 4 μB lies 435 meV per Mn higher."]}}